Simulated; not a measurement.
{"formula": "Zr6InAl", "space_group": "P4/mmm", "property": "electric field gradients and quadrupole couplings", "method": {"name": "r²SCAN", "program": "dft", "known_error": "In our tests on 74 crystals, 83 quadrupole couplings of various elements lay typically 10% from the measured ones, and within 25% four times in five, though small ones can be far off."}, "notes": ["The gradients are for atoms at rest. Vzz is the tensor's principal value of largest size. A coupling is the size of eQVzz/h, for the isotope's tabulated quadrupole moment Q (Stone, IAEA, INDC(NDS)-0833, 2021). A site's number counts its element's sites in the structure's order.", "Spin–orbit coupling is left out, which can move the gradients at and beside In. In our tests it moved some heavy elements' by next to nothing, and Bi's in Bi₂Se₃ by over half."], "caution": "Some of these results are doubtful; see the notes after them.", "values": {"sites": {"Zr1": {"Vzz_1e21_V_per_m2": -2.46, "asymmetry": 0.0, "isotope": "91Zr", "quadrupole_coupling_size_MHz": 10.5, "highest_NQR_line_MHz": 3.15}, "Zr2": {"Vzz_1e21_V_per_m2": 1.4, "asymmetry": 0.0, "isotope": "91Zr", "quadrupole_coupling_size_MHz": 5.97, "highest_NQR_line_MHz": 1.79}, "Zr3": {"Vzz_1e21_V_per_m2": -0.71, "asymmetry": 0.04, "isotope": "91Zr", "quadrupole_coupling_size_MHz": 3.02, "highest_NQR_line_MHz": 0.905}, "In": {"Vzz_1e21_V_per_m2": 1.14, "asymmetry": 0.0, "isotope": "115In", "quadrupole_coupling_size_MHz": 21.2, "highest_NQR_line_MHz": 3.53}, "Al": {"Vzz_1e21_V_per_m2": -0.21, "asymmetry": 0.0, "Vzz_axis": "along c", "isotope": "27Al", "quadrupole_coupling_size_MHz": 0.742, "highest_NQR_line_MHz": 0.223}}}, "structure": {"cell": {"a": 4.421, "c": 8.847}, "sites": [["Zr", "1a", 0, 0, 0], ["Zr", "1b", 0, 0, 0.5], ["Zr", "4i", 0, 0.5, 0.2565], ["In", "1c", 0.5, 0.5, 0], ["Al", "1d", 0.5, 0.5, 0.5]], "relaxed_in": "r²SCAN", "starting_structure": "a calculated one from the Alexandria database"}, "ground_state": {"method": "r²SCAN", "program": "dft", "energy_above_hull_meV_per_atom": 0, "magnetic_order": "none"}, "notes_on_the_results": {"notes": ["By Löwdin's projections, Al's p orbital along the axis of Vzz holds 0.87 electrons, and the two across it 0.86 each on average. These counts move charge from anions to cations, so they compare only between sites with like neighbours, and to about 0.03 electron. In our tests an imbalance of under 0.2 electron followed the gradient poorly.", "At Zr1, Zr2, Zr3 and In, a coarser mesh of k-points may change the gradient by up to a quarter, or by 0.04 × 10²¹ V/m² where it is small."]}, "run_times": {"this_property": ["r²SCAN single point with electric field gradients (8 atoms, 2,366 k-points): 13 s on 16 vCPUs (AMD EPYC).", "r²SCAN single point with electric field gradients (8 atoms, 1,000 k-points): 17 s on 4 vCPUs (AMD EPYC).", "r²SCAN single point (8 atoms, 512 k-points): 14 s on 4 vCPUs (AMD EPYC).", "Together these used 5.5 vCPU-minutes."]}}